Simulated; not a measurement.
{"series": "Loss of NMe2 from M(NMe2)2(OH) as a radical, in the gas", "what_changes": "the central atom, M", "about": "These values are gathered from the members' own records, and the series may have further members that aren't given here. A pair of members is compared in the methods that have both. The methods disagree on it if two put it in opposite orders, each by more than any stated margin, and it's otherwise too close to tell if one is within that margin. Signs are counted likewise. A percentage is null where the mean size is within the margin. Agreement between methods doesn't show that they're right.", "quantities": [{"quantity": "the reaction's enthalpy at 298 K, in kJ/mol", "methods_and_checks": ["Single points, in Gaussian bases, on PBE0-D3(BJ) structures, with shared vibrational and spin–orbit terms. CCSD(T) is in a triple-zeta basis, with MP2's correction to quadruple zeta. A member may never have been made. The check that follows covers only the members that are marked as within it. On 36 measured main-group bond enthalpies (nearly all to H, halogens or alkyls, and none of them to Ga or In), ωB97M-V is off by a mean of 10 kJ/mol (3.1%), and passes the marks that were set beforehand."], "members": [{"member": "B(NMe2)2(OH)", "ωB97M-V": 463.3, "PBE0-D3(BJ)": 437.6, "r²SCAN-D4": 418.7, "ωB97M(2)": 462.0, "CCSD(T)": 457.9}, {"member": "Al(NMe2)2(OH)", "ωB97M-V": 386.5, "PBE0-D3(BJ)": 355.5, "r²SCAN-D4": 345.2, "ωB97M(2)": 380.5, "CCSD(T)": 381.9}, {"member": "Ga(NMe2)2(OH)", "ωB97M-V": 299.4, "PBE0-D3(BJ)": 285.3, "r²SCAN-D4": 270.2, "ωB97M(2)": 307.0, "CCSD(T)": 312.0}, {"member": "In(NMe2)2(OH)", "note": "The DFT code warned of In(NMe2)(OH) in CCSD(T) (large singles), so that method's value is less sure.", "ωB97M-V": 227.6, "PBE0-D3(BJ)": 203.0, "r²SCAN-D4": 180.0, "ωB97M(2)": 234.5, "CCSD(T)": 232.4}], "agreement": {"margin": 4.0, "all methods": {"on_each_member's_sign": {"agree": 4, "disagree": 0}, "on_each_pair's_order": {"agree": 6, "disagree": 0}}, "PBE0-D3(BJ) against ωB97M-V": {"on_each_member's_sign": {"agree": 4, "disagree": 0}, "on_each_pair's_order": {"agree": 6, "disagree": 0}, "mean_difference": -23.8, "mean_absolute_difference_as_percent_of_the_mean_size": 6.9, "mean_absolute_difference_in_changes_between_members_as_percent_of_their_mean_size": 6.5}, "r²SCAN-D4 against ωB97M-V": {"on_each_member's_sign": {"agree": 4, "disagree": 0}, "on_each_pair's_order": {"agree": 6, "disagree": 0}, "mean_difference": -40.7, "mean_absolute_difference_as_percent_of_the_mean_size": 11.8, "mean_absolute_difference_in_changes_between_members_as_percent_of_their_mean_size": 7.4}, "ωB97M(2) against ωB97M-V": {"on_each_member's_sign": {"agree": 4, "disagree": 0}, "on_each_pair's_order": {"agree": 6, "disagree": 0}, "mean_difference": 1.8, "mean_absolute_difference_as_percent_of_the_mean_size": 1.6, "mean_absolute_difference_in_changes_between_members_as_percent_of_their_mean_size": 6.2}, "CCSD(T) against ωB97M-V": {"on_each_member's_sign": {"agree": 4, "disagree": 0}, "on_each_pair's_order": {"agree": 6, "disagree": 0}, "mean_difference": 1.85, "mean_absolute_difference_as_percent_of_the_mean_size": 2.0, "mean_absolute_difference_in_changes_between_members_as_percent_of_their_mean_size": 8.0}}}, {"quantity": "the length of the bond that breaks, in Å", "methods_and_checks": ["Relaxed in PBE0-D3(BJ), in the DFT code. On 33 measured gas-phase bond lengths, PBE0-D3(BJ) is off by a mean of 0.009 Å (0.5%), and passes the marks that were set beforehand."], "members": [{"member": "B(NMe2)2(OH)", "PBE0-D3(BJ)": 1.432}, {"member": "Al(NMe2)2(OH)", "PBE0-D3(BJ)": 1.774}, {"member": "Ga(NMe2)2(OH)", "PBE0-D3(BJ)": 1.81}, {"member": "In(NMe2)2(OH)", "PBE0-D3(BJ)": 2.013}]}]}